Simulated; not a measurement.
{"formula": "Sm(HCO2)3", "space_group": "R3m", "property": "large polarons", "method": {"name": "r²SCAN, by Fröhlich's model and Feynman's solution of it, from the band masses, the Born charges and the vibrations at Γ", "program": "our DFT code", "known_error": "In our tests on six simple semiconductors and halides, the electrons' coupling lay within 20% of the value that follows from measurements in five (listed by Devreese, arXiv:cond-mat/0004497) and was half of it in CuCl (whose measured phonon we took from memory), and holes, edges of d or f bands and compounds of Pb, Bi or Po weren't tested; none of those tests used our PAW files with 4f in the core."}, "notes": ["With 4f held in the core, the band edges are those of the other electrons, and the real crystal may have a 4f level between them.", "Masses are in electron masses, at the polar phonons' energy from each band edge, and α is the Fröhlich coupling. The model leaves out short-range forces, which can trap a carrier whatever its α.", "Here k is in the reciprocal vectors of the cell that is given.", "The remaining notes are on the crystal's structure and ground state.", "Sm is calculated as trivalent, with its 4f electrons held in the core, so their moment and levels are left out. Its PAW file is pslibrary's, regenerated with an added f projector that was set by agreement with VASP.", "Sm's empty 4f level may really lie below the conduction band, and narrow the gap.", "The gap in r²SCAN is usually too narrow, unless a real 4f level lies inside it."], "structure": {"cell": {"a": 10.493, "c": 4.029}, "sites": [["Sm", "3a", 0, 0, 0], ["H", "9b", 0.1614, 0.8386, 0.469], ["C", "9b", 0.18, 0.82, 0.2101], ["O", "9b", 0.1329, 0.8671, 0.9834], ["O", "9b", 0.2489, 0.7511, 0.162]], "relaxed_in": "r²SCAN", "starting_structure": "a measured one from the Crystallography Open Database"}, "values": {"electron_frohlich_coupling": 3.79, "electron_polaron_binding_meV": 203, "electron_polaron_mass_m_e": 3.1, "hole_frohlich_coupling": 7.73, "hole_polaron_binding_meV": null, "hole_polaron_mass_m_e": null, "mean_longitudinal_polar_phonon_meV": 51}, "ground_state": {"method": "r²SCAN", "program": "our DFT code", "energy_above_hull_meV_per_atom": 125, "magnetic_order_without_4f_moments": "none"}, "notes_on_the_results": {"notes": ["ε∞ is 2.95 and ε₀ is 6.90, and 1/ε∞ − 1/ε₀, as a mean over directions, is 0.194. The longitudinal polar modes that screen most lie between 26 and 207 meV. One mean stands for them only roughly.", "Electrons, at the zone-boundary point k = (0, 1, 0.5): the conductivity mass is 1.3, and α uses ⟨√m⟩² = 1.3, over 2 bands. Summed over the polar modes, α is 3.79, and with a mean phonon of 51 meV the length √(ħ/2mω) is 7.7 Å. The polaron is bound by 203 meV, and its mass is 3.1. The bands' mixing, which is left out, would make the polaron heavier.", "Holes, at the zone-boundary point k = (0, 1, 0.5): the conductivity mass is 2.1, and α uses ⟨√m⟩² = 5.3, over 2 bands. Summed over the polar modes, α is 7.73, and with a mean phonon of 53 meV the length √(ħ/2mω) is 3.7 Å. The polaron is bound by 494 meV, and its mass is 2500. With the band's anisotropy, the coupling is taken to add to the polaron's mass as α = 16.35 would in a round band. The bands' mixing, which is left out, would make the polaron heavier. By direction and band, the masses run from about 0.62 to 77 or more, so one mass stands for them only roughly. The polaron's binding and mass count as no value, since so strongly coupled a carrier may well trap itself and hop, which a large polaron's model doesn't describe."]}, "run_times": {"this_property": ["Our DFT code, r²SCAN DFPT Γ-point phonons, permittivity and Born charges with their ground state (13 atoms, 112 k-points): 3.4 min on 16 vCPUs (Intel Xeon).", "Our DFT code, r²SCAN single point with band energies (13 atoms, 112 k-points, bands at 56 k-points): 17 s on 4 vCPUs (Intel Xeon).", "Together these used 56 vCPU-minutes."]}}